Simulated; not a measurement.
{"formula": "Zn4MnS5", "space_group": "Cm", "property": "orbital make-up of the electronic states", "method": {"name": "r²SCAN, with Löwdin's projections of the states", "program": "our DFT code", "known_error": "In our tests on 61 crystals, our DFT code and VASP agreed within 0.05 eV on a centre and 1 point on a share nine times in ten, but another choice of orbitals often changes a share by 10 to 60% of itself, and typically moves a centre by 0.1 eV, or by 0.3 for an early metal's d and 0.7 for a metal's p."}, "notes": ["Our DFT code projects the states on free atoms' orbitals, made orthogonal by Löwdin's method, and our own script averages over energy, so counts and shares are approximate.", "A shell's centre is the mean energy of the middle 80% of its filled states, over all its element's atoms, and its marks are the means around their 10% and 90% points. Its count includes its share of the bonds, so a formally empty shell has one too.", "In our tests against measurement (in arXiv:1505.05245 and arXiv:2007.11150), r²SCAN put the d states of Zn and Cd 1.6 to 3.2 eV too high.", "Energies are from the valence-band top, and states are counted down to −12 eV, or −17 for Zn 3d and S 3p. A shell may have gaps between its marks, so its centre is a mean and needn't be a level. Weight in a distant band can pull a mark far out, and the centre too.", "The shares of the highest filled and the lowest empty state are means over any states that are degenerate with them. Those within 0.3 eV can differ, since a flatter band nearby can outweigh that state.", "The rest of the states lies in shells that aren't named, such as most elements' outer s, or in no orbital, as between the atoms. At the lowest empty state it is so large that the named shells are a poor description. Most metals' empty p shells aren't projected on, so their neighbours' counts and shares take in part of that weight.", "The remaining notes are on the crystal's structure and ground state.", "r²SCAN can choose the wrong magnetic order, or give one to a crystal that really has none."], "caution": "The crystal's structure or ground state is in some doubt; see the notes after the results.", "structure": {"cell": {"a": 33.246, "b": 3.819, "c": 6.291, "beta": 89.92}, "sites": [["Zn", "2a", 0, 0, 0], ["Zn", "2a", 0.0651, 0, 0.5], ["Zn", "2a", 0.1962, 0, -0.0018], ["Zn", "2a", 0.2638, 0, 0.4979], ["Zn", "2a", 0.466, 0, 0.4991], ["Zn", "2a", 0.5981, 0, -0.0008], ["Zn", "2a", 0.6644, 0, 0.4994], ["Zn", "2a", 0.865, 0, 0.4975], ["Mn", "2a", 0.3995, 0, 0.9984], ["Mn", "2a", 0.7969, 0, 0.9974], ["S", "2a", 0.0658, 0, 0.1271], ["S", "2a", 0.1975, 0, 0.6257], ["S", "2a", 0.2619, 0, 0.127], ["S", "2a", 0.3989, 0, 0.6158], ["S", "2a", 0.4676, 0, 0.1274], ["S", "2a", 0.5981, 0, 0.6263], ["S", "2a", 0.6639, 0, 0.1264], ["S", "2a", 0.798, 0, 0.615], ["S", "2a", 0.8646, 0, 0.1271], ["S", "2a", 0.9988, 0, 0.6271]], "relaxed_in": "r²SCAN", "starting_structure": "a calculated one from the Materials Project"}, "values": {"filled_shells": {"Zn 3d": {"electrons_per_atom": 10.0, "centre_eV": -6.41, "lower_mark_eV": -6.7, "upper_mark_eV": -5.5}, "Mn 3d": {"electrons_per_atom": 5.3, "centre_eV": -2.27, "lower_mark_eV": -3.9, "upper_mark_eV": -0.5}, "S 3p": {"electrons_per_atom": 5.2, "centre_eV": -2.87, "lower_mark_eV": -5.8, "upper_mark_eV": -1.0}}, "shares_within_0.3_eV_of_the_valence_band_top_percent": {"S 3p": 59, "Mn 3d": 34, "Zn 3d": 2, "the rest": 4}, "shares_within_0.3_eV_of_the_conduction_band_bottom_percent": {"Mn 3d": 70, "S 3p": 4, "the rest": 25}, "shares_of_the_highest_filled_state_percent": {"S 3p": 62, "Mn 3d": 31, "Zn 3d": 3, "the rest": 3}, "shares_of_the_lowest_empty_state_percent": {"Mn 3d": 4, "S 3p": 2, "the rest": 94}}, "ground_state": {"method": "r²SCAN", "program": "our DFT code", "energy_above_hull_meV_per_atom": 10, "magnetic_order": "antiferromagnetic"}, "notes_on_the_results": {"notes": ["The remaining notes are on the crystal's structure and ground state.", "In its magnetic order, a distortion shifts atoms by up to 0.02 Å, which is averaged out in the structure that is given.", "Without a U, the gap in r²SCAN of a compound with moments on an open d shell can be several times too narrow."]}, "run_times": {"this_property": ["Our DFT code, r²SCAN single point with density of states (40 atoms, 48 k-points, 288-point k-mesh for the density of states, spin-polarised): 16 min on 16 vCPUs (Intel Xeon)."]}}